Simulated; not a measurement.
{"formula": "TlTi5Se8", "space_group": "C2/m", "property": "relaxed structure and formation energy", "method": {"name": "r²SCAN", "program": "our DFT code", "known_error": "On compounds other than oxides and halides in our tests, it missed measured formation enthalpies by 0.06 eV per atom and volumes by 1.6% on average. Its competing phases and elements may have used one too. Put on one zero, their energies agreed within 0.13 meV per atom in nine of ten, but about one magnetic run in fifty ended in another state."}, "notes": ["A learned potential took the relaxation's first steps, and DFT finished it. No distortion of lower symmetry was looked for, except any that an order of spins or orbitals brings, so the crystal may be unstable against one.", "The values with spin–orbit coupling rest on a further run, with no atom moved and the spins started along c. All the others leave it out. In our tests on six compounds, our DFT code and VASP differed by 0.01 eV per atom on average in the coupling's effect on the formation energy.", "The hull is built from a list of measured and predicted phases of these elements, in the same method. Most of those were relaxed by a learned potential and then loosely by DFT, which in a few left the potential's cell as it was.", "In our tests the cohesive energies of 22 transition metals missed by 0.4 eV per atom on average, and a compound carries its elements' errors in proportion.", "Without spin–orbit coupling, which lowers free atoms of Tl, Pb, Bi and Po, the cohesive energy is too high.", "The states at the Fermi level are averaged over about 0.1 eV.", "A label such as Ti1 counts that element's sites, in the structure's order.", "The formation energy is relative to hcp Tl, ω-Ti (lower in r²SCAN than its usual form) and trigonal Se.", "Our list of phases has no other structure of this formula, so none was compared.", "Without a U, r²SCAN can turn an insulating sulfide or selenide with moments into a metal, as r²SCAN did GaV₄S₈ in our tests, though most such metals had no gap in HSE06 either.", "r²SCAN can give a metal moments that are too large, or that the real one lacks, and can choose the wrong order."], "caution": "Some of these results are doubtful; see the notes after them.", "structure": {"cell": {"a": 18.874, "b": 3.624, "c": 9.179, "beta": 103.95}, "sites": [["Tl", "2a", 0, 0, 0], ["Ti", "2d", 0, 0.5, 0.5], ["Ti", "4i", 0.1505, 0, 0.4894], ["Ti", "4i", 0.2094, 0, 0.8519], ["Se", "4i", 0.0733, 0, 0.674], ["Se", "4i", 0.261, 0, 0.3425], ["Se", "4i", 0.3391, 0, 1.0021], ["Se", "4i", 0.4143, 0, 0.6831]], "relaxed_in": "r²SCAN", "before_relaxation": {"source": "a measured one from the Crystallography Open Database", "space_group": "C2/m", "cell": {"a": 18.773, "b": 3.583, "c": 9.107, "beta": 104.13}, "sites": [["Tl", "2a", 0, 0, 0], ["Ti", "2d", 0, 0.5, 0.5], ["Ti", "4i", 0.154, 0, 0.4939], ["Ti", "4i", 0.2081, 0, 0.849], ["Se", "4i", 0.0732, 0, 0.6767], ["Se", "4i", 0.2584, 0, 0.3382], ["Se", "4i", 0.3394, 0, 0.9993], ["Se", "4i", 0.414, 0, 0.6838]]}}, "values": {"formation_energy_eV_per_atom": -1.286, "energy_above_hull_meV_per_atom": 0, "cohesive_energy_eV_per_atom": 4.55, "band_gap_eV": 0.0, "states_at_fermi_level_per_eV_per_atom": 0.35, "unenhanced_sommerfeld_coefficient_mJ_per_K2_per_mol_of_atoms": 0.81, "density_g_per_cm3": 5.86, "volume_Å3_per_atom": 21.76, "magnetic_order": "ferromagnetic", "kind_of_order_is_decided_in_this_method": false, "net_moment_μB_per_formula_unit": 3.93, "formation_energy_with_spin_orbit_eV_per_atom": -1.273, "band_gap_with_spin_orbit_eV": 0.0, "states_at_fermi_level_with_spin_orbit_per_eV_per_atom": 0.36, "dimensions_of_bonding": 3, "is_polar": false, "nearest_neighbours_Å": {"Ti–Se": 2.49, "Tl–Se": 3.48}, "neighbours": {"Tl": "10 Se (4 at 3.48, 4 at 3.54 and 2 at 3.59 Å) and 2 Tl at 3.62 Å", "Ti1": "6 Se (4 at 2.59 and 2 at 2.60 Å) and 4 Ti at 3.39 Å [TiSe₆ octahedron, angles 86 to 94°]", "Ti2 and Ti3": "6 Se at 2.49 to 2.74 Å and 3 Ti at 3.24 to 3.39 Å [TiSe₆ octahedron, uneven bonds, angles 81 to 99°]", "Se1": "4 Ti (1 at 2.49, 2 at 2.59 and 1 at 2.69 Å) and 1 Tl at 3.59 Å", "Se2": "5 Ti (4 at 2.69 and 1 at 2.74 Å)", "Se3 and Se4": "3 Ti at 2.50 to 2.60 Å and 2 Tl at 3.48 to 3.54 Å"}, "lowest_mixture_of_other_formulas": [{"formula": "Ti5Se8", "space_group": "C2/m", "share_of_atoms": 0.557, "formation_energy_eV_per_atom": -1.353, "structure_is_by_analogy": true}, {"formula": "TlTi9Se12", "space_group": "R-3", "share_of_atoms": 0.314, "formation_energy_eV_per_atom": -1.319, "structure_is_by_analogy": true}, {"formula": "Tl4TiSe4", "space_group": "P2_1/c", "share_of_atoms": 0.129, "formation_energy_eV_per_atom": -0.789, "structure_is_from": "the Materials Project"}], "energy_above_that_mixture_meV_per_atom": -16}, "measured": ["Measured at an unlisted temperature: a = 18.773 Å, b = 3.583 Å, c = 9.107 Å and β = 104.13° (Klepp and Boller, Journal of Solid State Chemistry 48, 388, 1983; COD 1536709). The relaxed volume is 2.6% larger. In the measured cell, the relaxed fractional coordinates put every atom within 0.07 Å of its measured place.", "Measured: volume 21.22 Å³/atom (diffraction)."], "notes_on_the_results": {"notes": ["One compound that might be among its lowest competing phases, TlTi₁₂Se₁₆ (structure by analogy, space group P-1, with 29 atoms in its primitive cell), went uncalculated, so the energy above the hull may be too low.", "Through its 10 Se, Tl shares faces with 2 Tl and 2 Ti, edges with 6 Ti, and corners with 14 Ti. Through its 6 Se, Ti1 shares edges with 4 Tl and 6 Ti, and corners with 4 Ti (Ti–Se–Ti 132°). Through its 6 Se, Ti2 shares a face with 1 Ti, edges with 1 Tl and 6 Ti, and corners with 3 Tl and 4 Ti (Ti–Se–Ti 129°). Through its 6 Se, Ti3 shares faces with 1 Tl and 1 Ti, edges with 4 Ti, and corners with 4 Tl and 6 Ti (Ti–Se–Ti 129 to 132°).", "The magnetic order is undecided, since the lowest states are too close to rank with confidence."]}, "run_times": {"relaxation_and_ground_state": ["Our DFT code, r²SCAN single point, 2 runs (14 atoms): 21 s (120 k-points, light settings) and 25 s (40 k-points, spin-polarised) on 4 vCPUs (AMD EPYC).", "Our DFT code, r²SCAN single point, 20 runs (spin-polarised, light settings): from 12 s (14 atoms, 120 k-points) to 47 s (28 atoms, 60 k-points) on 16 vCPUs (AMD EPYC), summing to 8.4 min.", "Our DFT code, r²SCAN relaxation (14 atoms, 144 k-points, spin-polarised, 9 steps): 5.5 min on 16 vCPUs (AMD EPYC).", "Our DFT code, r²SCAN single point, 14 runs (spin-polarised, light settings): from 33 s (14 atoms, 120 k-points) to 16 min (28 atoms, 60 k-points) on 16 vCPUs (AMD EPYC), summing to 61 min.", "Our DFT code, r²SCAN relaxation, 8 runs (spin-polarised): from 38 s (14 atoms, 144 k-points, 6 steps) to 2.9 min (28 atoms, 196 k-points, 5 steps) on 16 vCPUs (AMD EPYC), summing to 14 min.", "Our DFT code, r²SCAN single point with band energies, 3 runs (14 atoms, 392 k-points, spin-polarised): from 38 s (bands at 11 k-points) to 73 s (bands at 204 k-points) on 16 vCPUs (AMD EPYC), summing to 2.6 min.", "Our DFT code, r²SCAN single point with density of states (14 atoms, 80 k-points, 640-point k-mesh for the density of states, spin-polarised): 35 s on 16 vCPUs (AMD EPYC).", "Our DFT code, r²SCAN+SOC single point with density of states (14 atoms, 80 k-points, 640-point k-mesh for the density of states): 7.7 min on 16 vCPUs (AMD EPYC).", "Together these used 27 vCPU-hours."]}}